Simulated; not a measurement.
{"formula": "CaTa2O6", "space_group": "Pnma", "property": "core-level shift in X-ray photoemission", "of": {"line": "Ca 2p", "reference": "calcium, in space group 225"}, "method": {"name": "r²SCAN without spin–orbit coupling, with a core electron taken out of one atom in a supercell of 72 atoms, and the valence electrons relaxed (ΔSCF). Our own script subtracts the reference crystal's result", "program": "VASP 6.6.1, with our DFT code and pydefect 0.10.1 for a charged supercell's images", "known_error": "In our tests on 16 lines of oxides with a gap, 11 shifts were 0.4 to 1.5 eV above the measured ones, by 1.1 on average, and the others, which were Ti's and those of the narrow-gap Bi₂O₂Se, were up to 0.8 below them."}, "notes": ["The hole leaves the supercell charged. The screening part includes a correction of +0.46 eV for its periodic images, with the electrons' permittivity of 4.1 to 4.9 that our DFT code gives in r²SCAN.", "Counted from the valence band's top, as the known error's measurements of such crystals are too, a shift tells as much of that top as of the atom's charge. Counted from the Fermi level, as most spectra are, the line would lie higher by up to that top's real distance from the conduction band. The top is r²SCAN's, whose error differs between kinds of state, so a small shift between two crystals with unlike tops may be the functional's.", "A positive shift is a higher binding energy than the reference's. The initial-state part is from the level's depth in the ground state, and the screening part is positive where the hole is screened less well than in the reference. Satellites, vibrations and surfaces are left out.", "The level's depth is from the crystal's own cell, and the screening part from two runs of the supercell with the same settings, with the hole and without. There the hole's atom is a species of its own, and the others may have softer PAW files.", "The reference was calculated at its measured structure.", "The remaining notes are on the crystal's structure and ground state.", "In a wide-gap oxide of Ti, V, Nb, Ta, Mo or W, the gap in r²SCAN is typically 0 to 15% below the measured edge of absorption, by our tests."], "structure": {"cell": {"a": 11.093, "b": 7.505, "c": 5.363}, "sites": [["Ca", "4c", 0.0419, 0.25, 0.0416], ["Ta", "8d", 0.1411, 0.5056, 0.538], ["O", "4c", 0.1449, 0.25, 0.4479], ["O", "4c", 0.378, 0.25, 0.1631], ["O", "8d", 0.0241, 0.5406, 0.2712], ["O", "8d", 0.2122, 0.061, 0.8704]], "relaxed_in": "r²SCAN", "starting_structure": "a measured one from the Crystallography Open Database"}, "values": {"binding_energy_from_the_valence_band_top_eV": 343.85, "binding_energy_shift_eV": -2.35, "initial_state_part_eV": -4.98, "screening_part_eV": 2.63, "counted_from": "the valence band's top", "reference_counted_from": "the Fermi level"}, "ground_state": {"method": "r²SCAN", "program": "our DFT code", "energy_above_hull_meV_per_atom": 0, "magnetic_order": "none"}, "run_times": {"this_property": ["Our DFT code, r²SCAN DFPT permittivity and Born charges with their ground state (36 atoms, 24 k-points, 128-point k-mesh for the field's response in a reduced basis): 7.5 min on 16 vCPUs (Intel Xeon).", "pydefect, image-charge correction: 1 s on 4 vCPUs (Intel Xeon).", "Its runs, timed or not, include those on its reference."]}}